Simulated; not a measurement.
{"formula": "LiBrCl4", "space_group": "P-1", "property": "spin–orbit splittings at the band edges", "method": {"name": "r²SCAN with spin–orbit coupling", "program": "dft", "known_error": "In our tests on 11 semiconductors with no atom heavier than tellurium, r²SCAN's split-off energies were typically 5% under the measured ones (in Carrier and Wei, arXiv:cond-mat/0403409), while its gaps are usually too narrow, and its spin splittings have had only one test against measurement (Sakano et al., arXiv:1205.3005)."}, "notes": ["The bands, and so the gap, were made self-consistent with spin–orbit coupling, with no atom moved.", "The crystal has an inversion, which with time reversal keeps every level twofold, so no band's spins are split.", "Coordinates of k are in the reciprocal axes of the conventional cell.", "The remaining notes are on the crystal's structure and ground state.", "The gap of a halide in r²SCAN+rVV10 is typically 25 to 35% too narrow, by our tests."], "caution": "The crystal's structure or ground state is in some doubt; see the notes after the results.", "structure": {"cell": {"a": 5.922, "b": 7.706, "c": 7.875, "alpha": 87.71, "beta": 112.73, "gamma": 114.71}, "sites": [["Li", "2i", 0.2261, 0.1923, -0.044], ["Br", "2i", 0.139, 0.8425, 0.6226], ["Cl", "2i", 0.1516, 0.8635, -0.0507], ["Cl", "2i", 0.1667, 0.8415, 0.3412], ["Cl", "2i", 0.5623, 0.4067, 0.8119], ["Cl", "2i", 0.3964, 0.605, 0.728]], "relaxed_in": "r²SCAN+rVV10", "starting_structure": "a calculated one from the Alexandria database"}, "values": {"r²SCAN_gap_without_the_coupling_eV": 2.3, "r²SCAN_gap_with_the_coupling_eV": 2.28, "valence_top_at": "zone-boundary point k = (0.5, 0, −0.5)", "conduction_bottom_at": "near k = (−0.07, 0.32, 0.49)", "valence_spin_splitting_meV": 0, "valence_spin_splitting_coefficient_α_eV_Å": 0, "conduction_spin_splitting_meV": 0, "conduction_spin_splitting_coefficient_α_eV_Å": 0}, "ground_state": {"method": "r²SCAN+rVV10", "program": "dft", "energy_above_hull_meV_per_atom": 60, "magnetic_order": "none"}, "notes_on_the_results": {"notes": ["Without the coupling, the valence edge at the zone-boundary point k = (0, 0, 0.5) has three levels within 286 meV. With it, the second pair of levels there lies 126 meV lower than the first, and the third 332 meV lower. The closest fit to one threefold level has a split-off energy of 159 meV. That doesn't count as a value, since without the coupling another level lies only 16 meV beyond them, and may be among those pairs.", "Without the coupling, the conduction edge isn't a threefold level that lies clear of the other bands, so it gets no split-off energy.", "The remaining notes are on the crystal's structure and ground state.", "The crystal's relaxation moved far from the starting structure."]}, "run_times": {"this_property": ["r²SCAN single point (12 atoms, 36 k-points): 15 s on 4 vCPUs (Intel Xeon).", "r²SCAN single point (12 atoms, 144 k-points): 9 s on 16 vCPUs (Intel Xeon).", "r²SCAN single point with band energies, 3 runs (12 atoms, 36 k-points): from 4 s (bands at 84 k-points) to 13 s (bands at 154 k-points) on 16 vCPUs, summing to 26 s.", "r²SCAN+SOC single point with band energies (12 atoms, 36 k-points, with a search for the band edges over many further k-points): 38 s on 16 vCPUs (Intel Xeon).", "Together these used 20 vCPU-minutes."]}}